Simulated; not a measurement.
{"formula": "Sc8CoNi2", "space_group": "C2/m", "property": "magnetic ground state among collinear orders", "method": {"name": "r²SCAN", "program": "dft", "known_error": "On metals of V to Ni other than oxides and halides in our tests, it told rightly whether a magnet has a net moment or is an antiferromagnet in 82 of 96, made strong magnets' net moments 14% too large on average, and gave moments to 13 of 22 that have no magnetic order. Its competing phases and elements may have used any of our builds. Put on one zero, their energies agreed within 0.13 meV per atom in nine of ten, but about one magnetic run in fifty ended in another state."}, "notes": ["The moments are spins alone, and a site's is that within a sphere whose radius is about 0.4 of its atom's shortest bond.", "A label such as Sc1 counts that element's sites, in the structure's order.", "Moments that are too large can reverse the polarisation's sign, as they do in iron.", "r²SCAN puts the magnetic metals Cr, Fe and Co too low in energy beside many of their compounds, so one that has been made can seem unstable, most of all where that element is among its competing phases.", "In our tests r²SCAN made most magnetic metals' net moments too large, a few by over half. A weak moment can be several times too large, and even a large one may not be real."], "caution": "Some of these results are doubtful; see the notes after them.", "structure": {"cell": {"a": 15.629, "b": 4.671, "c": 6.19, "beta": 108.97}, "sites": [["Sc", "4i", 0.0968, 0, 0.4467], ["Sc", "4i", 0.1696, 0, 0.9714], ["Sc", "4i", 0.3036, 0, 0.6923], ["Sc", "4i", 0.4676, 0, 0.2068], ["Co", "2a", 0, 0, 0], ["Ni", "4i", 0.318, 0, 0.304]], "relaxed_in": "r²SCAN", "starting_structure": "a calculated one from the Alexandria database"}, "values": {"magnetic_order": "ferrimagnetic", "kind_of_order_is_decided_in_this_method": false, "net_moment_μB_per_formula_unit": 0.17, "magnetisation_T": 0.009, "site_moments_μB": {"Sc1": 0.05, "Sc2": 0.07, "Sc3": 0.04, "Sc4": 0.08, "Co": -1.08}, "spin_polarisation_at_fermi_level_percent": -22, "list_of_orders": [{"order": "parallel spins on Co", "energy_meV_per_magnetic_atom": 0}, {"order": "spins opposed in all of the Co–Co pairs at 4.67 Å, none at 6.19 Å and half at 8.16 Å", "energy_meV_per_magnetic_atom": 0.1}, {"order": "spins opposed in none of the Co–Co pairs at 4.67 Å, none at 6.19 Å and all at 8.16 Å", "energy_meV_per_magnetic_atom": 2.8}, {"order": "spins opposed in all of the Co–Co pairs at 4.67 Å, all at 6.19 Å and half at 8.16 Å", "energy_meV_per_magnetic_atom": 5.4}]}, "ground_state": {"method": "r²SCAN", "program": "dft", "energy_above_hull_meV_per_atom": 3}, "notes_on_the_results": {"notes": ["By their coarse meshes of k-points, the list's energies can be several meV off.", "The polarisation is averaged over about 0.1 eV, and is negative since it favours the minority spin.", "The magnetic order is undecided, since the lowest states are too close to rank with confidence. The values are for one of them. The sites' moments are largely cancelled by an opposed spin that is spread over the other atoms and between them.", "This is the lowest state found from eight collinear starts. The list's distances and energies, per Co, are from rougher runs with fewer k-points, on the structure relaxed from parallel spins. With the full k-points, and relaxed only where that promised a gain, the best other state whose large spins aren't parallel lies 0.7 meV per Co higher. The list leaves out further states, from +8.8 up."]}}